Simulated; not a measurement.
{"formula": "Na4CoBr6", "space_group": "Cc", "property": "magnetic ground state among collinear orders", "method": {"name": "r²SCAN+U+rVV10 (U = 2.3 eV on Co)", "program": "dft", "known_error": "On oxides and halides with a U in our tests, it told rightly whether a magnet has a net moment or is an antiferromagnet in 158 of 184, missed measured ordered moments by 0.3 μB on average, and gave an order to 10 of 11 that really have none. Its competing phases and elements may have used any of our builds. Put on one zero, their energies agreed within 0.13 meV per atom in nine of ten, but about one magnetic run in fifty ended in another state."}, "notes": ["The moments are spins alone, and a site's is that within a sphere whose radius is about 0.4 of its atom's shortest bond.", "A label such as Br1 counts that element's sites, in the structure's order.", "In our tests on five chlorides and bromides, the gap in r²SCAN with a U was up to 1.5 eV too narrow."], "caution": "Some of these results are doubtful; see the notes after them.", "structure": {"cell": {"a": 13.425, "b": 7.606, "c": 13.87, "beta": 110.24}, "sites": [["Na", "4a", 0, 0.1093, 0], ["Na", "4a", 0.1285, 0.3149, 0.335], ["Na", "4a", 0.2874, 0.3223, 0.6859], ["Na", "4a", 0.3482, 0.1264, 0.0027], ["Co", "4a", 0.0522, 0.2297, 0.7423], ["Br", "4a", 0.08, 0.4846, 0.6481], ["Br", "4a", 0.1499, 0.0075, 0.2011], ["Br", "4a", 0.1379, 0.304, 0.9215], ["Br", "4a", 0.3112, 0.2337, 0.4995], ["Br", "4a", 0.3647, 0.3123, 0.189], ["Br", "4a", 0.4491, 0.2944, 0.8815]], "relaxed_in": "r²SCAN+U+rVV10 (U = 2.3 eV on Co)", "starting_structure": "a calculated one from the Alexandria database"}, "values": {"magnetic_order": "antiferromagnetic", "kind_of_order_is_decided_in_this_method": true, "net_moment_μB_per_formula_unit": 0.0, "site_moments_μB": {"Co": [2.59, -2.59], "Br1": [0.04, -0.04], "Br2": [0.04, -0.04], "Br3": [0.04, -0.04], "Br5": [0.04, -0.04]}, "list_of_orders": [{"order": "the ground state's order (spins opposed in all of the Co–Co pairs at 7.61 Å, half at 7.72 Å and none at 7.77 Å)", "energy_meV_per_magnetic_atom": -1.7}, {"order": "spins opposed in none of the Co–Co pairs at 7.61 Å, all at 7.72 Å and all at 7.77 Å", "energy_meV_per_magnetic_atom": -1.7}, {"order": "spins opposed in none of the Co–Co pairs at 7.61 Å, all at 7.72 Å and half at 7.77 Å", "energy_meV_per_magnetic_atom": -1.6}, {"order": "spins opposed in all of the Co–Co pairs at 7.61 Å, none at 7.72 Å and half at 7.77 Å", "energy_meV_per_magnetic_atom": -1.6}, {"order": "parallel spins", "energy_meV_per_magnetic_atom": 0}]}, "ground_state": {"method": "r²SCAN+U+rVV10", "program": "dft", "energy_above_hull_meV_per_atom": 76}, "notes_on_the_results": {"notes": ["By their coarse meshes of k-points, the list's energies can be several meV off.", "The crystal's relaxation moved far from the starting structure.", "Spins are opposed in all of the Co–Co pairs at 7.61 Å and in half at 7.72 Å. The spins form (110) layers 3.0 to 3.5 Å apart, two up and two down. With its spins parallel, the net moment is 3.00 μB per formula unit, which counts the spin outside the spheres too. The spins lie 7.6 Å or more apart and hardly couple, so they would be paramagnetic at all but the lowest temperatures.", "This is the lowest state found from 11 collinear starts. The list's distances and energies, per Co, are from rougher runs with fewer k-points, on the structure relaxed from parallel spins. With the full k-points, and relaxed only where that promised a gain, this state lies 1.7 meV per Co below parallel spins. Relaxing this order promised next to no gain, so its structure is the one to which the parallel start relaxed. The list leaves out further states, from −1.5 up.", "The electrons with a U may settle in several states, and this is the lowest that a search found in this cell."]}}